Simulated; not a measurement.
{"formula": "Hf2BBi", "space_group": "R-3m", "property": "plasma frequency and Fermi velocity", "method": {"name": "r²SCAN", "program": "The DFT code and BoltzTraP2 26.3.1", "known_error": "In our tests on 28 metals, its plasma frequencies missed the measured ones by 13% in the median and were mostly too high, most of all in the magnets Fe and FeSn, at 1.7 and 2.6 times the measured."}, "notes": ["BoltzTraP2 interpolated the bands from 256 irreducible k-points. The sums over the Fermi surface are at 300 K, without spin–orbit coupling. The plasma frequency is Drude's, unscreened. All electrons are taken to have one mean free path λ, which isn't calculated. Correlations that make electrons heavier are left out."], "caution": "The crystal's structure or ground state is in some doubt; see the notes after the results.", "structure": {"cell": {"a": 3.532, "c": 21.553}, "sites": [["Hf", "6c", 0, 0, 0.2772], ["B", "3a", 0, 0, 0], ["Bi", "3b", 0, 0, 0.5]], "relaxed_in": "r²SCAN", "starting_structure": "a calculated one from the Alexandria database"}, "values": {"plasma_frequency_eV": 4.98, "rms_fermi_velocity_1e5_m_per_s": 5.63, "resistivity_times_mean_free_path_1e-16_ohm_m2": 12.4, "lowest_plasma_frequency_eV": 3.37, "highest_plasma_frequency_eV": 5.62, "resistivity_times_mean_free_path_along_best_axis_1e-16_ohm_m2": 10.1, "resistivity_times_mean_free_path_along_worst_axis_1e-16_ohm_m2": 22.5}, "ground_state": {"method": "r²SCAN", "program": "dft", "energy_above_hull_meV_per_atom": 47, "magnetic_order": "none"}, "notes_on_the_results": {"notes": ["The plasma frequency is 5.62 eV in the ab plane and 3.37 along c, with a root mean square of 4.98. On their own k-mesh, these sums have 0.58 states per eV and atom at the Fermi level.", "The resistivity times λ is 10.1 × 10⁻¹⁶ Ω m² in the ab plane and 22.5 along c, with a harmonic mean of 12.4.", "The remaining notes are on the crystal's structure and ground state.", "The crystal lies 47 meV per atom above another structure of this formula, one from OQMD in space group P6_3/mmc."]}, "run_times": {"this_property": ["r²SCAN single point with band energies, 3 runs (4 atoms, 722 k-points): from 12 s (bands at 132 k-points) to 15 s (bands at 320 k-points) on 4 vCPUs (Intel Xeon), summing to 41 s.", "BoltzTraP2, band interpolation and Boltzmann transport, 2 runs (4 atoms, 4 bands): 10 s (132 irreducible k-points) and 10 s (256 irreducible k-points) on 4 vCPUs (AMD EPYC).", "Together these used 4.1 vCPU-minutes."]}}